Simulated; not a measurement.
{"what": "Modifying a surface, as before an etch: added HCl, on bare AlN(10-10)", "coverage": "1 HCl molecule in the cell, which is 1.1 per nm², or 1/6 for each (1×1) cell of the unreconstructed face", "series": "The coverage changes, through 1, 2, 3, 4, 6 and 9 in the cell.", "method": "Plane-wave PAW DFT in our DFT code, with a smooth cutoff centred on 570 eV, a Γ-centred 2×2 mesh, a dipole correction, and Gaussian smearing of 0.02 eV, extrapolated to zero. Slabs and gases were relaxed in r²SCAN+rVV10. RPBE, rev-vdW-DF2 and HSE06 are single points on the r²SCAN+rVV10 structures and lattice, and of those only rev-vdW-DF2 has dispersion. The cell keeps the untreated lattice, so a modified layer can be strained. Energies have no zero-point, thermal or spin–orbit terms, and none is a barrier. Each slab's energy had a search for lower electronic states, spin-polarised ones included (a lighter one in HSE06). Each gas is the lowest of a few shapes, in each functional's own lowest spin, which needn't be the measured ground state.", "starting_surface": "Al₄₈N₄₈, over 92.6 Å². The slab was cut from the bulk crystal, with 4 bilayers and a bare, relaxed back. The lowest 2 are held.", "search": "Basin hopping with short anneals, on the learned potentials PET-MAD-XS and PET-MAD-S (1.6), which have no spin, tried 5,644 structures, with the added atoms on the surface, in its bonds and beneath it. The lowest structures on like materials and with other added elements were also tried here, first on a learned potential. The surface's own atoms could move, but none was added or lost. A structure didn't count if a molecule had come off (but for a hydride that hydrogen bonds hold), if two like added atoms had bonded, if one lay among the held atoms, or if it stood over 6 Å above the starting top. DFT calculated 5 of them and relaxed 3, with PET-MAD-S choosing the optimiser's steps. The lowest in this cell needn't be the real surface's form, nor one that it can reach.", "known_errors": "This surface's values haven't been checked against measurements. On elemental metals, r²SCAN+rVV10 overbound 14 measured adatoms by a mean 12% of their bonds (0.41 eV), and RPBE erred by 5%. Against nine measured enthalpies of reactions among main-group gases, the bare electronic energies were off by a mean 2% (0.16 eV) in r²SCAN+rVV10, 8% in RPBE, 5% in rev-vdW-DF2 and 2% in HSE06. Against four of tungsten's fluorides, which also lack spin–orbit coupling, r²SCAN+rVV10 overbound by a mean 7% (0.9 eV). Removal energies haven't been checked against measurements, and aren't etch rates. They can jump by several eV between coverages, with how well the hole heals. Of about 1,600 whose remaining atoms another calculation also reached, a fifth were over 10% lower with the rest in its lowest known form. RPBE's removal energies can be far below the others'. In one test each on Si, TiN and HfO₂, relaxing the slabs in RPBE at its own volume raised them by 1, 5 and 19% (up to 0.65 eV), which closed under a fifth of that difference. A second search, twice as hard and from another seed, ended over 0.05 eV a cell above or below the first in 3 of 78 plain overlayers, and in 33 of 76 rebuilt layers. Those 33 differed by a median 3% of the mean reaction energy (0.04 eV), and four by over 10%. On the same structures and one k-point, VASP differed from our DFT code by a mean 0.7% in both 173 reaction energies (0.01 eV) and 100 removal energies (0.03 eV).", "lowest_structure_in_r²SCAN+rVV10": "The added atoms lie on the surface, and break none of its back bonds. Still whole: 0 of the 1 HCl.", "reaction_energies_eV (negative is downhill)": [{"reaction": "HCl(g) → HCl(surface, split or whole)", "mean_from_the_starting_surface": {"r²SCAN+rVV10": -3.5, "RPBE": -2.87, "rev-vdW-DF2": -3.23, "HSE06": -3.27}, "methods_on_its_sign": "they agree"}], "the_modified_layer": {"about": "All in r²SCAN+rVV10, as means over each group. For the surface's own atoms, two numbers are the values before and after the modification. Bonds are judged by distance. A back bond joins two of the starting surface's atoms, other than H and terminal groups, and counts as broken once it's 25% longer or another atom has gone into it. ICOHP (more negative for a stronger covalent bond, and not a bond energy) and the bond order ICOBI come from our DFT code's own, still provisional projection, and compare only between bonds of the same elements. Bader's charges are left out where their basins are in doubt. Löwdin's depend on the projection, and show only trends.", "added_atoms": [{"atoms": "1 Cl, bonded to 1 Al", "height_over_those_Å": 2.11, "Bader_charge_e": -0.85, "Löwdin_charge_e": -0.33, "Cl–Al": {"length_Å": 2.142, "ICOHP_eV": -7.2, "ICOBI": 0.83}}, {"atoms": "1 H, bonded to 1 N", "height_over_those_Å": 0.99, "Bader_charge_e": 0.37, "Löwdin_charge_e": 0.32, "H–N": {"length_Å": 1.022, "ICOHP_eV": -8.53, "ICOBI": 0.86}}], "lowest_and_highest_added_atom_over_the_starting_top_Å": [0.98, 2.19], "mean_distance_to_the_nearest_like_added_atom_Å": {"H": 9.95, "Cl": 9.95}, "the_surface's_atoms": [{"atoms": "1 Al, bonded to 1 Cl of the added atoms", "rise_Å": 0.28, "Bader_charge_e": [2.43, 2.5], "change_of_Löwdin_charge_e": -0.1, "back_bonds_an_atom": {"before": 3.0, "kept": 3.0}, "kept_back_bonds": {"to": "N", "length_Å": [1.81, 1.887], "ICOHP_eV": [-6.41, -5.3], "ICOBI": [0.776, 0.573]}}, {"atoms": "1 N, bonded to 1 H of the added atoms", "rise_Å": -0.01, "Bader_charge_e": [-2.42, -2.05], "change_of_Löwdin_charge_e": 0.08, "back_bonds_an_atom": {"before": 3.0, "kept": 3.0}, "kept_back_bonds": {"to": "Al", "length_Å": [1.804, 1.891], "ICOHP_eV": [-6.81, -5.45], "ICOBI": [0.797, 0.57]}}], "broken_back_bonds_in_the_cell": 0}, "levels_eV": {"about": "The edges are the highest filled and lowest empty levels on the mesh, from the vacuum over the top face. The whole slab's are often states of its untreated back, so the upper half's take only levels with a third or more of their weight above about the starting slab's middle, and can jump by 1 eV or more as a level crosses that share. They are a thin slab's, which may be surface states, and aren't the bulk's ionisation energy or electron affinity.", "edges": {"r²SCAN+rVV10": {"before": {"whole_slab": [-5.83, -2.68], "upper_half": [-5.83, -2.68]}, "after": {"whole_slab": [-6.23, -3.19], "upper_half": [-6.23, -2.9]}}, "HSE06": {"before": {"whole_slab": [-6.3, -2.43], "upper_half": [-6.3, -2.43]}, "after": {"whole_slab": [-6.75, -2.97], "upper_half": [-6.75, -2.68]}}}, "rise_of_the_vacuum_level_over_the_held_atoms'_potential": {"r²SCAN+rVV10": 0.57, "RPBE": 0.57, "rev-vdW-DF2": 0.53, "HSE06": 0.6}}, "other_structures": {"others_that_r²SCAN+rVV10_relaxed_to_within_0.01_to_0.2_eV_a_cell": 0, "some_with_other_sites_or_bonds (which needn't be the next lowest)": [{"r²SCAN+rVV10_energy_above_this_one_eV_a_cell": 0.95, "added_atoms": "1 Cl bonded to 1 Al; 1 H bonded to 1 N. Broken bonds of the surface's own: 1. New ones: 2."}]}, "structure": {"about": "Relaxed in r²SCAN+rVV10, in Cartesian Å, and without its 48 deepest atoms.", "cell": [[10.556, 0.0, 0.0], [-4.685, 8.773, 0.0], [0.0, 0.0, 28.0]], "added": ["Cl -1.96 6.96 13.05", "H 1.53 0.42 11.84"], "others": ["Al -2.13 7.29 10.94", "N 4.39 1.66 10.86", "N 4.79 7.51 10.86", "N 7.13 3.13 10.85", "N 2.05 6.05 10.85", "N 1.66 0.19 10.85", "N -0.69 4.59 10.80", "Al 5.63 5.96 10.68", "Al 5.21 0.10 10.68", "Al 2.87 4.51 10.66", "Al 7.95 1.58 10.66", "Al 0.12 3.07 10.62", "Al 5.48 2.91 10.10", "Al 3.14 7.30 10.10", "Al 8.21 4.39 10.08", "Al 0.40 5.86 10.08", "Al 2.79 1.47 10.04", "Al 5.84 8.74 10.04", "N 4.59 4.59 10.03", "N 6.93 0.20 10.03", "N -0.88 1.65 10.02", "N 1.86 3.11 10.02", "N -0.51 7.52 10.02", "N -3.22 6.07 10.02", "N 5.74 2.41 8.22", "N 3.41 6.80 8.22", "N 3.00 0.94 8.22", "N -4.40 8.27 8.22", "N 8.48 3.88 8.21", "N 0.67 5.34 8.21", "Al -3.50 6.59 8.20", "Al -0.79 8.04 8.20", "Al 4.30 5.14 8.19", "Al 6.63 0.75 8.19", "Al 1.56 3.69 8.17", "Al 9.37 2.22 8.17", "Al 6.84 3.66 7.35", "Al 1.76 6.59 7.34", "Al -0.98 5.12 7.34", "Al 4.11 2.19 7.34", "Al 4.50 8.04 7.34", "Al 1.37 0.74 7.33", "N 5.95 5.34 7.33", "N 0.86 8.26 7.33", "N 8.29 0.95 7.33", "N 3.21 3.87 7.33", "N 0.47 2.41 7.33", "N -1.87 6.80 7.32"]}, "beyond_DFT": {"method": "The RPA is exact exchange and the random-phase approximation's correlation on PBEsol's orbitals, in our DFT code, as single points without spin on the r²SCAN+rVV10 structures, and rSE adds renormalised single excitations. The slabs have one shifted k-point, or 2×2 where that needed a large correction, and 10 Å or more of vacuum, and the response a cutoff of 200 eV, with our DFT code's own corrections for the mesh and that cutoff. A 2×2 mesh moved three such energies by at most 2%, and six with large corrections by 1 to 22% (about 0.02 eV at most). 400 eV moved three on Si(100) by about 1%. These values haven't been checked against measurements.", "k_mesh": "1×1", "reaction": "HCl(g) → HCl(surface, split or whole)", "mean_from_the_starting_surface_eV": {"RPA": -3.3, "RPA+rSE": -3.28}}, "run_times": ["r²SCAN+rVV10 relaxation of the starting surface in our DFT code, with other functionals' single points (96 atoms): 544 s on 16 vCPUs (Intel Xeon).", "r²SCAN+rVV10 relaxations of a gas in our DFT code, with other functionals' single points (2 atoms): 291 s on 8 vCPUs (AMD EPYC).", "relaxations with the treatment undone, on the learned potential PET-MAD-S (1.6): 38 s on 16 vCPUs (Intel Xeon 6975P-C).", "HSE06 single points in our DFT code, from r²SCAN+rVV10's states, 2 runs (96 to 98 atoms): 371 to 525 s each on 32 vCPUs (AMD EPYC 9755, Intel Xeon).", "basin hopping on the learned potentials PET-MAD-XS and PET-MAD-S (1.6), 2 runs (98 atoms): 979 to 1,046 s each on 16 vCPUs (AMD EPYC, Intel Xeon).", "r²SCAN+rVV10 relaxations of a coverage's candidates in our DFT code, with other functionals' single points (98 atoms): 275 s on 16 vCPUs (AMD EPYC).", "relaxations with a learned potential, and not DFT, 2 runs (98 atoms): 1 s each on one shared H100.", "a look for atoms to remove, on the learned potential PET-MAD-S (1.6): 1 s on 16 vCPUs (AMD EPYC).", "the RPA on PBEsol's orbitals, in our DFT code, 3 runs (2 to 98 atoms): 12 to 28 s each on one H100."]}